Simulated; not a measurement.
{"formula": "Ag6IrCl12", "space_group": "R-3", "property": "plasma frequency and Fermi velocity", "method": {"name": "r²SCAN+rVV10", "program": "The DFT code and BoltzTraP2 26.3.1", "known_error": "In our tests on 28 metals, its plasma frequencies missed the measured ones by 13% in the median and were mostly too high, most of all in the magnets Fe and FeSn, at 1.7 and 2.6 times the measured."}, "notes": ["BoltzTraP2 interpolated the bands from 250 irreducible k-points. The sums over the Fermi surface are at 300 K, without spin–orbit coupling. The plasma frequency is Drude's, unscreened. All electrons are taken to have one mean free path λ, which isn't calculated. Correlations that make electrons heavier are left out."], "caution": "The crystal's structure or ground state is in some doubt; see the notes after the results.", "structure": {"cell": {"a": 11.165, "c": 11.838}, "sites": [["Ag", "18f", 0.0311, 0.2654, 0.6445], ["Ir", "3a", 0, 0, 0], ["Cl", "18f", 0.0143, 0.2, 0.382], ["Cl", "18f", 0.034, 0.1852, 0.8882]], "relaxed_in": "r²SCAN+rVV10", "starting_structure": "a calculated one from the Alexandria database"}, "values": {"plasma_frequency_eV": 1.19, "rms_fermi_velocity_1e5_m_per_s": 1.58, "resistivity_times_mean_free_path_1e-16_ohm_m2": 59.7, "lowest_plasma_frequency_eV": 0.53, "highest_plasma_frequency_eV": 1.4, "resistivity_times_mean_free_path_along_best_axis_1e-16_ohm_m2": 43.9, "resistivity_times_mean_free_path_along_worst_axis_1e-16_ohm_m2": 213}, "ground_state": {"method": "r²SCAN+rVV10", "program": "dft", "energy_above_hull_meV_per_atom": 5, "magnetic_order": "none"}, "notes_on_the_results": {"notes": ["The plasma frequency is 1.40 eV in the ab plane and 0.53 along c, with a root mean square of 1.19. On their own k-mesh, these sums have 0.48 states per eV and atom at the Fermi level.", "The resistivity times λ is 43.9 × 10⁻¹⁶ Ω m² in the ab plane and 213 along c, with a harmonic mean of 59.7.", "The remaining notes are on the crystal's structure and ground state.", "The crystal's relaxation moved far from the starting structure.", "In our runs, under 1% of the halogen-rich crystals that began from a measured structure were metals without moments. So the real crystal may distort, split its valences or take moments, and have a gap, though HSE06 seldom opened one in such a metal's own structure."]}, "run_times": {"this_property": ["r²SCAN+rVV10 single point with band energies, 5 runs (19 atoms, 128 k-points): from 23 s (bands at 35 k-points) to 50 s (bands at 320 k-points) on 16 vCPUs (Intel Xeon), summing to 3.3 min.", "BoltzTraP2, band interpolation and Boltzmann transport, 3 runs (19 atoms, 5 bands): from 2 s (35 irreducible k-points) to 2 s (250 irreducible k-points) on 4 vCPUs (AMD EPYC), summing to 6 s.", "Together these used 53 vCPU-minutes."]}}